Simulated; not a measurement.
{"material": "amorphous SiO₂/largely crystalline HfO₂ with an oxide layer of Eu", "family": "dipole layers between amorphous silica and largely crystalline hafnia", "design": {"dopant": "Eu", "codopant": null, "share": 50}, "added_cations_1e14_per_cm2": {"Eu": 7.26}, "method": "Learned potentials made this structure. NEP89 quenched the two films, and PET-MAD relaxed them, and then, with every mass set to 25 u, melted the middle of the stack at 5000 K, held it at 3200 K for 4.5 ps, cooled it to 1400 K in 9 ps and then to 100 K, and relaxed it. r²SCAN in VASP at 420 eV (PAW, Γ point, dipole correction) then relaxed it for up to 12 steps, towards 0.12 eV/Å. Atoms tagged 0 stayed where the potentials put them, and those tagged 2 moved as one body. A threshold shift is the vacuum step of a blank, which is the same stack with a layer of HfO₂, less this stack's. The learned potential is poor for open 4f shells, so it melted Y in place of Eu, and only the DFT relaxation tells the two apart. There Eu is trivalent, with its 4f electrons held in the core, so their levels are left out of the gap. Our DFT code has no PAW file of Eu, Gd or Yb with 4f in the core, so VASP calculated these cells. The undoped ones are our DFT code's.", "check_against_measurements": "This method missed its check: for six elements, differences between mean shifts were 0.32 V off, where 0.25 was allowed and predicting no change gives 0.44. That supports a large change's direction, and not its size. The other quantities are unchecked. No measured shift was compared for Eu.", "limits": "There is no silicon channel, gate metal or fixed charge, and the layer was put at the interface by hand. The potentials have no explicit long-range electrostatics. PET-MAD's energies favour large dipoles more than r²SCAN's do, so it probably exaggerates differences between layers. The slab's free faces can set its gap. The melt's height is fixed by an assumed volume for each oxide, which the added thickness mostly repeats.", "note": "This is one small glass. Its step scatters from glass to glass by 0.6 to 1.2 V, depending on the layer, so only the mean of many is a prediction. A state's shares are of its weight inside VASP's PAW spheres, and another division would give other shares.", "zero_of_the_shifts": "The blank only adds HfO₂ to HfO₂, which should shift nothing, yet its vacuum step lies 0.26 ± 0.05 V from that of the stack with no layer, for an unknown cause. So the zero of these shifts is unsure by about that much, and those from the blank were mostly more negative than the measured ones.", "threshold_shift_of_all_cells_V": {"mean": -0.406, "standard_error": 0.071, "cells": 128, "mean_from_the_stack_with_no_layer": -0.141}, "r2SCAN": {"vacuum_step_hafnia_less_silica_eV": -0.639, "slab_gap_eV": 3.843, "highest_filled_state_shares": {"Si": 0.0, "O": 0.92, "Hf": 0.08, "Eu": 0.0}, "lowest_empty_state_shares": {"Si": 0.0, "O": 0.2, "Hf": 0.79, "Eu": 0.02}, "threshold_shift_V": -0.522, "largest_force_left_eV_per_angstrom": 0.093, "dopants": {"Eu": {"effective_coordination_number": 5.66, "oxygen_bond_angstrom": 2.327, "share_of_its_oxygens_on_Si": 0.53, "share_of_its_oxygens_on_Hf": 0.56}}, "Si_O_Si_bridges": 41, "oxygens_on_one_Si": 14, "O_O_bonds": 0}, "structure_from_the_learned_potentials": {"cell_angstrom": [10.5, 10.5, 30.0], "elements": "Si Si O O Si O Si O Si Si O O O O O O Si O O Si O O Si O O O O O Si O O O O Si O O Si Si O O Si O Si Si O O Si Si O O O O O O Si O O O O O O O Si O O Si O Si Si O O Si O O O O O O Hf O Hf O O O Hf O O O O O O O Hf O O Hf O O O Hf O Hf Hf Hf Hf O Hf O Hf Hf O Hf O O O O O Hf O O Hf Hf O O Hf Hf O O O O O O O O O Hf Hf O O O Hf O Hf Hf Eu Eu O Eu O O Eu Eu O O O O O Eu O O O O Eu Eu", "tags": "01010000111000011101111001001111111001100001110001010110001110011110111022211112211121111122122211112122122121122121211221212111121112221121111211111111111111111111", "positions_angstrom": [[4.026, 0.804, 6.365], [7.975, 5.611, 14.748], [7.85, 9.579, 5.519], [7.99, 6.801, 10.016], [6.425, 9.243, 6.277], [7.815, 1.216, 8.733], [9.622, 6.257, 6.194], [5.628, 2.714, 9.012], [4.688, 7.783, 11.125], [2.85, 2.52, 10.856], [1.263, 7.896, 15.086], [0.784, 2.546, 5.674], [5.471, 4.987, 5.725], [0.204, 5.222, 5.494], [9.85, 6.064, 7.813], [5.557, 7.645, 9.764], [6.781, 1.902, 9.879], [1.753, 9.959, 9.766], [6.724, 6.075, 7.786], [6.564, 6.444, 9.346], [10.424, 4.362, 9.946], [3.716, 3.831, 10.493], [2.766, 7.854, 15.673], [9.876, 7.841, 5.847], [8.093, 5.905, 5.685], [4.192, 9.329, 11.17], [2.8, 4.302, 5.613], [1.184, 4.244, 7.687], [0.394, 4.168, 11.496], [5.948, 0.741, 10.668], [1.468, 6.355, 9.425], [2.31, 1.983, 9.456], [2.489, 7.014, 17.077], [4.808, 4.067, 9.294], [5.835, 5.126, 9.963], [3.598, 0.368, 7.898], [8.024, 10.09, 8.642], [1.893, 6.643, 10.972], [5.398, 7.372, 12.514], [4.524, 2.376, 6.209], [1.084, 0.961, 5.977], [5.212, 10.276, 5.893], [9.383, 9.387, 6.089], [8.628, 8.138, 10.714], [9.267, 6.618, 14.856], [1.532, 2.935, 11.71], [1.238, 4.073, 6.075], [2.177, 0.593, 8.687], [4.113, 4.438, 7.866], [1.99, 1.02, 14.231], [6.049, 7.687, 5.878], [3.496, 6.668, 11.022], [2.629, 0.649, 5.496], [7.939, 9.491, 10.128], [7.302, 3.097, 12.694], [6.734, 9.429, 7.879], [9.28, 9.691, 7.694], [1.032, 0.646, 7.565], [7.496, 2.816, 11.039], [8.084, 1.895, 13.482], [1.489, 8.069, 11.689], [10.432, 10.447, 5.396], [4.257, 4.004, 6.308], [5.253, 0.036, 13.25], [8.16, 4.526, 15.986], [0.752, 9.288, 10.84], [10.132, 8.374, 10.101], [0.467, 5.274, 8.707], [4.832, 0.224, 11.705], [8.604, 8.077, 12.3], [0.181, 10.228, 12.012], [6.55, 6.152, 6.192], [5.493, 9.85, 23.792], [7.959, 8.431, 22.45], [2.944, 9.974, 23.906], [3.007, 4.371, 18.258], [8.31, 2.192, 17.143], [0.237, 1.2, 21.958], [9.156, 8.196, 19.91], [10.467, 10.002, 23.949], [9.795, 1.428, 23.596], [6.108, 10.008, 16.02], [0.103, 8.127, 21.787], [5.117, 4.698, 16.686], [9.562, 4.765, 23.463], [4.061, 3.122, 20.172], [2.018, 9.881, 17.255], [3.12, 1.699, 16.592], [7.619, 8.259, 18.677], [0.219, 4.891, 21.848], [3.055, 6.632, 23.833], [7.983, 4.579, 22.279], [5.491, 1.714, 19.841], [0.559, 3.09, 23.742], [8.428, 6.457, 23.924], [6.715, 10.036, 22.223], [1.397, 2.708, 20.238], [5.231, 6.396, 19.303], [5.315, 5.164, 21.75], [9.913, 3.407, 16.906], [5.523, 1.375, 21.987], [5.87, 8.25, 19.512], [4.198, 8.314, 23.344], [1.888, 3.086, 22.217], [6.508, 3.346, 17.064], [2.711, 8.341, 21.93], [1.6, 10.037, 22.299], [3.749, 6.727, 14.938], [4.25, 1.128, 23.596], [10.35, 1.187, 19.914], [9.798, 3.63, 12.474], [9.62, 8.106, 23.501], [0.368, 6.517, 23.805], [5.541, 8.181, 21.622], [2.789, 4.879, 21.989], [9.116, 10.154, 20.106], [5.776, 1.818, 24.604], [3.887, 5.216, 20.013], [9.89, 10.272, 14.977], [8.646, 3.037, 24.305], [6.924, 6.406, 22.406], [8.388, 4.401, 20.017], [8.034, 0.947, 22.875], [9.067, 2.618, 20.41], [4.318, 5.015, 23.498], [4.357, 0.032, 17.173], [1.349, 10.16, 20.26], [3.765, 0.833, 19.114], [8.088, 6.484, 20.624], [3.474, 3.092, 23.667], [0.072, 7.794, 18.622], [10.425, 2.302, 15.346], [6.041, 2.32, 15.433], [5.547, 6.844, 23.78], [2.728, 1.223, 22.075], [1.682, 6.541, 22.235], [3.202, 5.036, 16.291], [4.402, 8.922, 18.381], [6.006, 4.37, 24.284], [5.717, 1.565, 17.847], [2.622, 2.443, 18.7], [6.252, 10.282, 20.25], [1.206, 0.738, 16.002], [6.836, 2.884, 23.365], [4.13, 2.003, 14.26], [2.191, 8.534, 19.033], [1.012, 4.712, 16.4], [7.766, 0.903, 15.471], [2.384, 6.541, 20.17], [3.641, 1.406, 11.745], [5.162, 5.285, 13.556], [10.466, 1.654, 13.233], [6.708, 3.538, 19.289], [3.523, 4.077, 14.532], [6.615, 6.516, 14.817], [3.702, 9.176, 15.524], [7.541, 4.663, 13.391], [10.187, 8.514, 13.688], [5.655, 3.172, 12.861], [9.452, 4.811, 18.399], [0.604, 1.889, 17.925], [1.212, 5.519, 11.916], [0.114, 6.611, 16.767], [5.547, 8.537, 14.483]]}, "structure_after_r2SCAN": {"cell_angstrom": [10.5, 10.5, 30.0], "elements": "Si Si O O Si O Si O Si Si O O O O O O Si O O Si O O Si O O O O O Si O O O O Si O O Si Si O O Si O Si Si O O Si Si O O O O O O Si O O O O O O O Si O O Si O Si Si O O Si O O O O O O Hf O Hf O O O Hf O O O O O O O Hf O O Hf O O O Hf O Hf Hf Hf Hf O Hf O Hf Hf O Hf O O O O O Hf O O Hf Hf O O Hf Hf O O O O O O O O O Hf Hf O O O Hf O Hf Hf Eu Eu O Eu O O Eu Eu O O O O O Eu O O O O Eu Eu", "tags": "01010000111000011101111001001111111001100001110001010110001110011110111022211112211121111122122211112122122121122121211221212111121112221121111211111111111111111111", "positions_angstrom": [[4.026, 0.804, 6.365], [8.11, 5.51, 14.623], [7.85, 9.579, 5.519], [7.952, 6.802, 10.034], [6.425, 9.243, 6.277], [7.815, 1.216, 8.733], [9.622, 6.257, 6.194], [5.628, 2.714, 9.012], [4.709, 7.786, 11.022], [2.868, 2.516, 10.845], [1.434, 7.764, 14.956], [0.784, 2.546, 5.674], [5.471, 4.987, 5.725], [0.204, 5.222, 5.494], [9.85, 6.064, 7.813], [5.511, 7.64, 9.624], [6.798, 1.904, 9.848], [1.754, 9.895, 9.679], [6.724, 6.075, 7.786], [6.553, 6.44, 9.332], [10.437, 4.374, 9.951], [3.719, 3.833, 10.48], [2.932, 7.758, 15.539], [9.876, 7.841, 5.847], [8.093, 5.905, 5.685], [4.185, 9.32, 11.063], [2.8, 4.302, 5.613], [1.184, 4.244, 7.687], [0.424, 4.195, 11.496], [5.968, 0.726, 10.593], [1.504, 6.338, 9.397], [2.274, 1.973, 9.466], [2.67, 6.899, 16.938], [4.815, 4.068, 9.29], [5.834, 5.127, 9.974], [3.598, 0.368, 7.898], [8.024, 10.09, 8.642], [1.939, 6.633, 10.936], [5.526, 7.366, 12.336], [4.524, 2.376, 6.209], [1.084, 0.961, 5.977], [5.212, 10.276, 5.893], [9.383, 9.387, 6.089], [8.603, 8.128, 10.732], [9.414, 6.5, 14.68], [1.574, 2.973, 11.702], [1.238, 4.073, 6.075], [2.177, 0.593, 8.687], [4.113, 4.438, 7.866], [2.076, 0.946, 14.14], [6.049, 7.687, 5.878], [3.534, 6.644, 11.001], [2.629, 0.649, 5.496], [7.97, 9.496, 10.126], [7.4, 3.012, 12.604], [6.734, 9.429, 7.879], [9.28, 9.691, 7.694], [1.032, 0.646, 7.565], [7.594, 2.806, 10.945], [8.184, 1.782, 13.335], [1.544, 8.073, 11.619], [10.432, 10.447, 5.396], [4.257, 4.004, 6.308], [5.326, -0.02, 13.129], [8.326, 4.454, 15.875], [0.755, 9.242, 10.753], [10.118, 8.277, 10.105], [0.467, 5.274, 8.707], [4.853, 0.194, 11.613], [8.541, 8.088, 12.315], [0.182, 10.202, 11.892], [6.55, 6.152, 6.192], [5.698, 9.753, 23.577], [8.164, 8.334, 22.234], [3.149, 9.877, 23.69], [3.211, 4.261, 18.097], [8.454, 2.156, 17.132], [0.451, 1.121, 21.76], [9.339, 8.126, 19.752], [10.672, 9.905, 23.733], [10.0, 1.33, 23.38], [6.224, 10.006, 15.91], [0.307, 8.03, 21.578], [5.259, 4.64, 16.494], [9.767, 4.668, 23.247], [4.252, 3.003, 19.993], [2.186, 9.793, 17.098], [3.262, 1.609, 16.475], [7.835, 8.165, 18.483], [0.418, 4.804, 21.642], [3.26, 6.534, 23.618], [8.188, 4.482, 22.063], [5.679, 1.602, 19.648], [0.764, 2.993, 23.527], [8.633, 6.36, 23.708], [6.92, 9.938, 22.007], [1.597, 2.608, 20.043], [5.405, 6.311, 19.125], [5.524, 5.064, 21.546], [10.09, 3.291, 16.845], [5.728, 1.278, 21.771], [6.08, 8.148, 19.306], [4.403, 8.217, 23.128], [2.093, 2.989, 22.001], [6.668, 3.33, 16.918], [2.916, 8.244, 21.714], [1.805, 9.94, 22.084], [3.912, 6.648, 14.79], [4.455, 1.03, 23.381], [10.542, 1.102, 19.743], [9.829, 3.658, 12.465], [9.825, 8.009, 23.285], [0.573, 6.42, 23.589], [5.738, 8.1, 21.41], [2.994, 4.782, 21.774], [9.305, 10.075, 19.96], [5.981, 1.721, 24.389], [4.089, 5.093, 19.828], [10.092, 10.124, 14.977], [8.851, 2.94, 24.089], [7.129, 6.309, 22.191], [8.562, 4.325, 19.853], [8.239, 0.85, 22.659], [9.283, 2.559, 20.202], [4.523, 4.918, 23.282], [4.497, -0.056, 17.02], [1.531, 10.108, 20.082], [3.957, 0.703, 18.963], [8.274, 6.402, 20.433], [3.679, 2.994, 23.452], [0.256, 7.744, 18.497], [10.436, 2.157, 15.272], [6.273, 2.336, 15.282], [5.752, 6.746, 23.565], [2.933, 1.126, 21.86], [1.887, 6.444, 22.02], [3.343, 4.962, 16.146], [4.639, 8.818, 18.175], [6.211, 4.273, 24.069], [5.813, 1.565, 17.658], [2.838, 2.338, 18.528], [6.455, 10.177, 20.036], [1.302, 0.616, 15.894], [7.04, 2.787, 23.149], [4.273, 1.912, 14.205], [2.425, 8.429, 18.913], [1.188, 4.55, 16.284], [7.98, 0.842, 15.419], [2.578, 6.392, 19.988], [3.66, 1.371, 11.672], [5.268, 5.223, 13.38], [10.559, 1.622, 13.117], [6.883, 3.481, 19.143], [3.601, 4.016, 14.396], [6.767, 6.432, 14.699], [3.857, 9.09, 15.396], [7.624, 4.563, 13.297], [10.328, 8.408, 13.586], [5.752, 3.062, 12.72], [9.617, 4.773, 18.238], [0.782, 1.778, 17.778], [1.23, 5.552, 11.906], [0.217, 6.478, 16.665], [5.75, 8.47, 14.349]]}, "run_times": ["melt and quench of 2 cells with the learned potential PET-MAD, 64 runs (164 atoms): 2,331 to 5,099 s each on 4 vCPUs (AMD EPYC, Intel Xeon).", "r²SCAN relaxation in VASP, 128 runs (164 atoms): 930 to 4,250 s each on 16 vCPUs (AMD EPYC, Intel Xeon).", "HSE06 single point in VASP, 4 runs (164 atoms): 1,273 to 1,551 s each on 16 vCPUs (AMD EPYC)."]}